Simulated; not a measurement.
{"material": "amorphous SiO₂/largely crystalline HfO₂ with an oxide layer of 75% Ba and 25% Sc", "family": "dipole layers between amorphous silica and largely crystalline hafnia", "design": {"dopant": "Ba", "codopant": "Sc", "share": 25}, "added_cations_1e14_per_cm2": {"Ba": 5.44, "Sc": 1.81}, "method": "Learned potentials made this structure. NEP89 quenched the two films, and PET-MAD relaxed them, and then, with every mass set to 25 u, melted the middle of the stack at 5000 K, held it at 3200 K for 4.5 ps, cooled it to 1400 K in 9 ps and then to 100 K, and relaxed it. r²SCAN at 500 eV (PAW, Γ point, dipole correction) then relaxed it for up to 12 steps, towards 0.12 eV/Å. Atoms tagged 0 stayed where the potentials put them, and those tagged 2 moved as one body. The undoped stacks' and crystalline oxides' values were calculated beforehand in the DFT code, with the same PAW files. A threshold shift is the vacuum step of a blank, which is the same stack with a layer of HfO₂, less this stack's.", "check_against_measurements": "This method missed its check: for six elements, differences between mean shifts were 0.32 V off, where 0.25 was allowed and predicting no change gives 0.44. That supports a large change's direction, and not its size. The other quantities are unchecked. No measured shift was compared for Ba. Measured with Sc alone, in other stacks: −0.05 V for a whole film of its oxide, with fixed charge taken out (Adachi et al., ECS Transactions 11(4), 157, 2007).", "limits": "There is no silicon channel, gate metal or fixed charge, and the layer was put at the interface by hand. The potentials have no explicit long-range electrostatics. PET-MAD's energies favour large dipoles more than r²SCAN's do, so it probably exaggerates differences between layers. The slab's free faces can set its gap. The melt's height is fixed by an assumed volume for each oxide, which the added thickness mostly repeats.", "note": "This is one small glass. Its step scatters from glass to glass by 0.6 to 1.2 V, depending on the layer, so only the mean of many is a prediction. A state's shares are as the DFT code divides it among the atoms, and another division would give other shares.", "zero_of_the_shifts": "The blank only adds HfO₂ to HfO₂, which should shift nothing, yet its vacuum step lies 0.26 ± 0.05 V from that of the stack with no layer, for an unknown cause. So the zero of these shifts is unsure by about that much, and those from the blank were mostly more negative than the measured ones.", "threshold_shift_of_all_cells_V": {"mean": -1.13, "standard_error": 0.088, "cells": 126, "mean_from_the_stack_with_no_layer": -0.873}, "r2SCAN": {"vacuum_step_hafnia_less_silica_eV": -0.681, "slab_gap_eV": 4.318, "highest_filled_state_shares": {"O": 0.95, "Si": 0.0, "Hf": 0.04, "Ba": 0.0, "Sc": 0.0}, "lowest_empty_state_shares": {"O": 0.56, "Si": 0.06, "Hf": 0.1, "Ba": 0.26, "Sc": 0.02}, "threshold_shift_V": -1.015, "largest_force_left_eV_per_angstrom": 0.302, "dopants": {"Ba": {"effective_coordination_number": 5.88, "oxygen_bond_angstrom": 2.709, "share_of_its_oxygens_on_Si": 0.52, "share_of_its_oxygens_on_Hf": 0.52}, "Sc": {"effective_coordination_number": 4.82, "oxygen_bond_angstrom": 2.083, "share_of_its_oxygens_on_Si": 0.7, "share_of_its_oxygens_on_Hf": 0.3}}, "Si_O_Si_bridges": 42, "oxygens_on_one_Si": 12, "O_O_bonds": 0}, "structure_from_the_learned_potentials": {"cell_angstrom": [10.5, 10.5, 30.0], "elements": "O O O O O Si Si O O O O O O O Si O O Si O O O Si Si Si Si O O Si O O O Si O Si O O O O O O O Si O O O Si O Si O O Si Si O O Si O Si O O Si Si O O O Si O Si O O Si O Si O O O O Hf Hf O Hf Hf O O O O O O O O Hf O O Hf Hf O Hf O Hf Hf O O O Hf O Hf Hf O Hf O Hf O O O O Hf O Hf Hf O Hf O Hf O Hf O O O O O O O O O O O O O O O Hf Hf Hf O O O O O O Ba Ba O Sc Ba Sc O O O Ba O Ba Ba", "tags": "00010000110000011110000101110100111110010010011010111110110100111001111021121221221111122221212221111121122211212212122211121112221211222121211211111111111111111", "positions_angstrom": [[8.595, 2.858, 5.479], [7.49, 2.323, 7.789], [4.572, 2.184, 8.073], [5.13, 6.569, 12.194], [8.938, 7.068, 8.73], [7.246, 3.088, 6.38], [4.482, 1.883, 6.484], [7.182, 4.684, 6.662], [7.439, 3.097, 12.325], [4.559, 0.365, 9.863], [0.291, 10.341, 8.143], [3.583, 8.041, 6.027], [9.866, 8.601, 6.437], [5.073, 6.066, 6.591], [10.054, 2.414, 6.081], [8.464, 7.141, 14.76], [1.946, 2.961, 12.671], [4.302, 1.952, 9.67], [0.432, 3.719, 10.842], [5.875, 2.416, 5.8], [7.478, 7.368, 6.629], [3.532, 6.531, 6.631], [8.811, 2.454, 8.711], [5.574, 7.902, 11.443], [6.568, 6.095, 7.165], [8.865, 3.888, 9.411], [2.438, 9.555, 10.697], [4.223, 4.306, 14.379], [2.935, 6.519, 8.151], [2.849, 4.792, 10.504], [10.207, 0.818, 5.743], [3.209, 9.513, 6.614], [4.947, 3.485, 13.156], [9.901, 9.275, 12.182], [0.8, 10.087, 12.573], [3.366, 0.069, 13.016], [9.028, 1.178, 9.682], [2.65, 5.409, 5.817], [6.499, 6.269, 8.786], [5.371, 2.767, 10.592], [4.184, 0.282, 6.239], [2.167, 3.931, 6.358], [0.711, 5.725, 9.353], [8.343, 9.506, 8.256], [10.048, 2.59, 7.691], [7.794, 6.658, 9.799], [3.55, 3.474, 15.583], [9.527, 10.202, 9.153], [8.844, 5.786, 10.773], [0.786, 3.398, 5.655], [2.094, 3.429, 11.181], [2.308, 9.535, 12.317], [9.815, 9.355, 10.519], [4.7, 8.318, 10.156], [10.039, 7.049, 14.281], [2.064, 4.099, 7.992], [3.7, 9.512, 9.71], [2.555, 8.077, 12.886], [1.741, 9.798, 6.019], [10.039, 4.844, 10.047], [8.673, 8.107, 7.461], [3.147, 9.31, 8.217], [10.044, 7.741, 12.76], [5.525, 9.002, 12.675], [4.968, 10.438, 13.306], [3.262, 2.797, 5.953], [2.335, 5.307, 9.063], [7.122, 7.645, 10.908], [5.789, 1.062, 12.512], [5.923, 2.623, 12.142], [8.794, 10.162, 12.896], [0.245, 10.005, 6.553], [3.937, 2.73, 24.455], [4.917, 4.177, 18.749], [2.176, 4.153, 19.4], [1.495, 2.729, 24.515], [8.884, 1.028, 20.353], [2.644, 4.478, 24.089], [9.144, 7.978, 22.501], [1.051, 9.964, 19.124], [0.056, 6.228, 22.991], [9.185, 9.733, 24.451], [5.091, 6.228, 20.822], [3.605, 7.684, 15.684], [2.685, 7.37, 18.56], [1.749, 9.726, 17.274], [2.915, 5.248, 13.986], [9.184, 2.733, 24.453], [6.743, 2.73, 24.508], [2.643, 0.978, 24.088], [6.424, 0.981, 22.69], [7.4, 8.713, 17.541], [7.89, 4.48, 24.082], [3.897, 4.613, 20.408], [1.495, 9.727, 24.514], [0.058, 2.73, 22.985], [9.147, 0.986, 22.497], [0.784, 2.798, 18.713], [3.832, 0.796, 20.366], [7.868, 9.558, 20.362], [10.201, 4.614, 18.828], [7.627, 2.763, 20.759], [2.644, 7.977, 24.091], [1.0, 2.976, 16.749], [1.243, 6.045, 19.287], [5.306, 6.231, 22.981], [6.42, 4.481, 22.691], [7.891, 7.979, 24.083], [2.592, 6.251, 20.749], [6.329, 2.735, 19.205], [3.896, 0.981, 22.503], [0.039, 7.969, 18.88], [6.744, 6.231, 24.506], [3.937, 9.733, 24.46], [9.138, 7.945, 20.414], [3.895, 7.984, 22.504], [3.848, 7.905, 20.321], [7.893, 0.981, 24.08], [1.172, 0.979, 22.699], [0.059, 9.728, 22.984], [2.602, 9.586, 20.362], [8.779, 4.515, 20.279], [1.303, 5.877, 17.022], [5.306, 2.73, 22.982], [7.514, 1.087, 18.792], [10.366, 6.208, 20.889], [10.213, 2.732, 20.702], [1.17, 4.481, 22.703], [1.497, 6.228, 24.521], [3.94, 6.231, 24.457], [10.331, 9.823, 20.851], [6.745, 9.731, 24.509], [4.816, 2.672, 20.828], [5.123, 9.761, 20.868], [9.142, 4.486, 22.498], [3.893, 4.484, 22.501], [9.185, 6.23, 24.462], [7.623, 4.111, 18.576], [1.172, 7.974, 22.702], [6.46, 9.724, 18.934], [5.306, 9.731, 22.985], [1.946, 7.837, 16.646], [10.205, 0.964, 18.775], [6.422, 7.981, 22.692], [2.224, 1.35, 19.216], [5.319, 5.442, 14.836], [8.036, 6.42, 19.859], [5.013, 0.925, 18.718], [7.319, 5.509, 13.102], [7.679, 9.614, 15.166], [2.788, 2.293, 10.19], [1.542, 4.505, 15.528], [3.394, 1.09, 16.385], [3.859, 6.977, 13.798], [5.272, 10.497, 14.867], [0.381, 7.95, 15.346], [10.464, 5.471, 14.434], [8.93, 6.301, 17.196], [5.04, 8.32, 18.79], [9.873, 2.071, 12.668], [5.315, 6.294, 17.345]]}, "structure_after_r2SCAN": {"cell_angstrom": [10.5, 10.5, 30.0], "elements": "O O O O O Si Si O O O O O O O Si O O Si O O O Si Si Si Si O O Si O O O Si O Si O O O O O O O Si O O O Si O Si O O Si Si O O Si O Si O O Si Si O O O Si O Si O O Si O Si O O O O Hf Hf O Hf Hf O O O O O O O O Hf O O Hf Hf O Hf O Hf Hf O O O Hf O Hf Hf O Hf O Hf O O O O Hf O Hf Hf O Hf O Hf O Hf O O O O O O O O O O O O O O O Hf Hf Hf O O O O O O Ba Ba O Sc Ba Sc O O O Ba O Ba Ba", "tags": "00010000110000011110000101110100111110010010011010111110110100111001111021121221221111122221212221111121122211212212122211121112221211222121211211111111111111111", "positions_angstrom": [[8.595, 2.858, 5.479], [7.49, 2.323, 7.789], [4.572, 2.184, 8.073], [5.196, 6.339, 11.891], [8.938, 7.068, 8.73], [7.246, 3.088, 6.38], [4.482, 1.883, 6.484], [7.182, 4.684, 6.662], [7.528, 2.774, 12.307], [4.64, 0.338, 9.775], [0.291, 10.341, 8.143], [3.583, 8.041, 6.027], [9.866, 8.601, 6.437], [5.073, 6.066, 6.591], [10.054, 2.414, 6.081], [8.423, 7.031, 14.318], [1.908, 3.022, 12.722], [4.357, 1.92, 9.663], [0.461, 3.666, 10.807], [5.875, 2.416, 5.8], [7.478, 7.368, 6.629], [3.532, 6.531, 6.631], [8.811, 2.454, 8.711], [5.618, 7.758, 11.304], [6.568, 6.095, 7.165], [8.877, 3.886, 9.4], [2.587, 9.619, 10.758], [4.294, 4.123, 14.206], [2.935, 6.519, 8.151], [2.851, 4.783, 10.502], [10.207, 0.818, 5.743], [3.209, 9.513, 6.614], [5.028, 3.214, 13.057], [10.004, 9.205, 12.126], [0.911, 9.966, 12.618], [3.491, -0.18, 13.252], [9.02, 1.176, 9.674], [2.65, 5.409, 5.817], [6.499, 6.269, 8.786], [5.504, 2.671, 10.533], [4.184, 0.282, 6.239], [2.167, 3.931, 6.358], [0.715, 5.72, 9.359], [8.343, 9.506, 8.256], [10.048, 2.59, 7.691], [7.817, 6.631, 9.782], [3.484, 3.261, 15.292], [9.527, 10.202, 9.153], [8.852, 5.747, 10.75], [0.786, 3.398, 5.655], [2.11, 3.433, 11.199], [2.422, 9.406, 12.361], [9.899, 9.406, 10.496], [4.758, 8.281, 10.052], [9.985, 6.858, 13.832], [2.064, 4.099, 7.992], [3.767, 9.501, 9.684], [2.603, 7.877, 12.738], [1.741, 9.798, 6.019], [10.064, 4.813, 10.048], [8.673, 8.107, 7.461], [3.147, 9.31, 8.217], [10.132, 7.605, 12.379], [5.473, 8.699, 12.65], [5.163, 10.177, 13.324], [3.262, 2.797, 5.953], [2.335, 5.307, 9.063], [7.193, 7.666, 10.852], [5.783, 0.772, 12.32], [6.009, 2.345, 12.066], [8.915, 10.02, 12.945], [0.245, 10.005, 6.553], [3.713, 2.383, 23.777], [4.77, 3.809, 18.117], [1.984, 3.786, 18.757], [1.272, 2.382, 23.838], [8.731, 0.632, 19.681], [2.421, 4.132, 23.412], [8.921, 7.631, 21.823], [0.892, 9.475, 18.492], [-0.167, 5.881, 22.313], [8.962, 9.387, 23.773], [4.87, 5.914, 20.1], [3.71, 7.528, 15.404], [2.204, 7.388, 18.143], [1.557, 9.469, 16.605], [3.067, 5.126, 13.717], [8.961, 2.386, 23.776], [6.52, 2.384, 23.83], [2.42, 0.631, 23.411], [6.201, 0.634, 22.012], [7.48, 8.123, 17.633], [7.667, 4.133, 23.404], [3.702, 4.248, 19.735], [1.272, 9.38, 23.836], [-0.166, 2.383, 22.307], [8.924, 0.64, 21.82], [0.61, 2.409, 18.049], [3.586, 0.512, 19.73], [7.577, 9.335, 19.974], [10.045, 4.22, 18.201], [7.437, 2.38, 20.067], [2.42, 7.63, 23.413], [0.779, 2.658, 16.06], [1.014, 5.716, 18.684], [5.082, 5.884, 22.303], [6.197, 4.134, 22.013], [7.668, 7.633, 23.405], [2.41, 5.895, 20.069], [6.167, 2.355, 18.52], [3.673, 0.634, 21.826], [-0.288, 7.584, 18.169], [6.521, 5.884, 23.829], [3.714, 9.386, 23.783], [8.729, 7.621, 19.589], [3.672, 7.638, 21.826], [3.587, 7.61, 19.699], [7.67, 0.634, 23.403], [0.949, 0.633, 22.022], [-0.164, 9.381, 22.306], [2.381, 9.331, 19.845], [8.6, 4.124, 19.64], [1.3, 5.573, 16.47], [5.083, 2.383, 22.304], [7.344, 0.646, 18.075], [10.114, 5.877, 20.193], [10.046, 2.338, 20.024], [0.947, 4.134, 22.026], [1.274, 5.881, 23.844], [3.716, 5.884, 23.78], [10.088, 9.443, 20.14], [6.521, 9.384, 23.831], [4.629, 2.337, 20.173], [4.897, 9.436, 20.216], [8.918, 4.139, 21.821], [3.67, 4.138, 21.823], [8.962, 5.883, 23.784], [7.491, 3.683, 17.842], [0.949, 7.628, 22.024], [6.198, 9.417, 18.519], [5.082, 9.384, 22.307], [1.931, 7.556, 16.121], [10.036, 0.543, 18.063], [6.198, 7.635, 22.014], [2.049, 1.008, 18.531], [5.416, 5.209, 14.675], [7.731, 5.922, 19.315], [4.83, 0.596, 18.131], [7.287, 5.235, 12.894], [8.248, 9.54, 15.412], [2.878, 2.276, 10.289], [1.555, 4.163, 14.914], [3.296, 0.767, 15.873], [4.035, 6.848, 13.576], [5.691, 10.288, 14.819], [0.312, 7.704, 14.926], [10.336, 5.253, 13.934], [8.986, 5.656, 16.457], [4.75, 8.064, 18.14], [9.925, 1.946, 12.692], [5.704, 5.978, 17.205]]}, "run_times": ["melt and quench of 2 cells with the learned potential PET-MAD, 64 runs (161 atoms): 2,143 to 4,355 s each on 4 vCPUs (AMD EPYC, Intel Xeon).", "r²SCAN relaxation, 127 runs (161 atoms): 105 to 1,159 s each on 16 vCPUs (AMD EPYC, Intel Xeon).", "HSE06 single point, 4 runs (161 atoms): 403 to 1,160 s each on 16 vCPUs (AMD EPYC, Intel Xeon)."]}